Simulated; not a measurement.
{"title": "HF replacing OH on (*O)₃Si(OH), on amorphous SiO₂ with 4.1 OH per nm², at site 3", "sort": "exchange of an end group", "process": "chemical etching, by neutral molecules or atoms in a vacuum, with no ions, light or solvent", "equation": "(*O)₃Si(OH) + HF(g) → (*O)₃SiF + H₂O(g)", "notation": "A star marks an atom that is bound to the rest of the solid, a dot a dangling bond, and (g) one molecule or atom in the gas.", "surface": "amorphous SiO₂ with 4.1 OH per nm². The values are those of this slab's site 3 alone, and a glass's other sites can differ widely, even with the same formula.", "molecules": ["HF, hydrogen fluoride"], "series": [{"series": "A molecule breaks one of a surface atom's bonds (the proton's relay: none; the surface: amorphous SiO₂ with 4.1 OH per nm²; the site: 3; the bond: to OH; the atom's end groups: (OH); the atom's bonds to the solid: 3)", "what_changes": "the etchant", "here": "HF"}, {"series": "A molecule breaks one of a surface atom's bonds (the etchant: HF; the surface: amorphous SiO₂ with 4.1 OH per nm²; the site: 3; the bond: to OH; the atom's end groups: (OH); the atom's bonds to the solid: 3)", "what_changes": "the proton's relay", "here": "none"}, {"series": "A molecule breaks one of a surface atom's bonds (the etchant: HF; the proton's relay: none; the atom's end groups: (OH); the atom's bonds to the solid: 3; the kind of bond: an end group's)", "what_changes": "the surface and its site", "here": "amorphous SiO₂ with 4.1 OH per nm²; site 3; (*O)₃Si(OH); bond to OH"}], "method": {"slab": "The slab was cut from a glass that the learned potential PET-MAD-S 1.6 quenched from the melt, and that r²SCAN+rVV10 relaxed to zero stress. Its lower part is held, and the cut bonds there are capped with H or OH. That potential chose which silanols to condense, and annealed the top, and r²SCAN+rVV10 then chose among several forms. For this record DFT relaxed all but the 34 held atoms of the slab's 101 (Si₂₉H₁₂O₆₀), in a periodic cell of 12.05 by 12.04 Å at 91° (1.45 nm²) that is 25 Å high.", "dft": "Plane-wave PAW DFT, with a cutoff of 570 eV (around which the plane waves fade out), the Γ point alone, Gaussian smearing of 0.01 eV and a dipole correction. Each gas is one molecule in a box, at the same cutoff. Structures were converged on r²SCAN+rVV10's own forces, to 0.03 eV/Å unless a doubt says otherwise, by our optimiser, in which a learned potential only chooses the next point. Each energy is then a single point with a search for lower electronic states, magnetic ones included. The values in HSE06-D3(BJ), rev-vdW-DF2, RPBE and ωB97M-V are such single points on r²SCAN+rVV10's structures, and not those methods' own minima or saddles. RPBE has no dispersion term, so can put a state that dispersion binds, as it does a large adsorbed molecule, far too high.", "search": "Paths were searched with the potential PET-MAD (PET-MAD-S 1.6, learned from r²SCAN without spin), with D3(BJ) added. From 1 choice of reacting atoms it relaxed 176 poses with the bonds half made, tried to climb from 26 of them to saddles, and drove the bonds from 16 other starts, and found 30 paths, repeats included. 5 of the lowest paths were then tried in DFT. The record gives one that runs downhill from the gas if there is one, and otherwise the lowest, preferring those without side reactions. Each saddle has a negative curvature in DFT, and was followed down on both sides. A lower path, or another reaction altogether, may exist. Any barrier between the gas and the path's start wasn't searched for in DFT. Beside those counts, a second search from 37 new starts, with another learned potential, offered DFT two further paths. The lowest product was also sought by a second search, from new starts. DFT also relaxed 2 adsorbed forms that an earlier search had met on this surface, for this step or another. That gave the adsorbed complex.", "clusters": "A value “on a cluster” is the slab's in ωB97M-V, plus the named method's less ωB97M-V's on H5FO4Si, which is cut from each structure around the reacting atoms, with H on its 3 cut bonds. A gas is its own cluster. Those runs are the DFT code's, all-electron and scalar-relativistic, with the functionals in x2c-TZVPPall with added diffuse functions, and with no counterpoise correction. CCSD(T) is on restricted Hartree–Fock orbitals, with a frozen core and frozen natural orbitals, in x2c-TZVPPall, and MP2 adds the step to x2c-QZVPPall with diffuse functions, without extrapolating. Whatever the cluster leaves out, such as most of a molecule's binding by dispersion, stays the hybrid's. As a test of the cut, the change from r²SCAN+rVV10 to ωB97M-V in the barrier differs by 0.02 eV between cluster and slab, or 2% of that value. The lowest product has a cluster of its own, around its reacting atoms and any other changed bonds, which is cut from the surface before the step too. No test of that cut is given.", "zero_point_terms": "They are harmonic, from the vibrations of 8 atoms at and around the reacting bonds, with all the others held.", "warnings": "The optimiser's points go through the program's interface for dynamics, which can warn of a trajectory's energy whenever the search jumps to an unrelated structure. A real change of electronic state at a given structure shows against its single point, and is then listed as a doubt."}, "known_errors": ["Where 17 saddles from the same search were set against experiments, mostly for small molecules on silicon and metals, r²SCAN+rVV10's energy from the gas was off by 0.38 eV on average (70% of their mean size), and too low in 16. Against seven measured activation energies of eliminations from silanes, halodisilanes and germanes in the gas, r²SCAN+rVV10 with zero-point terms was off by 0.18 eV on average (8%), and missed our mark on the changes between like reactions (0.28 eV off, or about 100% of their mean size). On those molecules ωB97M-V (7%) and CCSD(T) (5%) met our marks. The highest step of one atom's removal didn't predict the measured activation energies of eight whole etches of Si and SiO₂, and missed our mark. Three of those, all by halogens or their atoms, had a stage for which no path to a stable product was found, and the other five were off by 0.8 eV on average (about 80%).", "In a random 44 steps with a whole barrier, a harder search from another seed moved that by a mean 0.04 eV (3%), and lowered no highest saddle by over 0.05 eV, but in two it found only a barrier 0.3 or 0.5 eV (5 or 48%) higher. Of eight with a partial or stray path, it lowered one by 1.05 eV (75% of those barriers' mean). Of 11 with no barrier, it gave a saddle in one. ", "Energies are electronic ones, extrapolated to no smearing, with no zero-point, thermal or entropy terms and no spin–orbit coupling. They hold for this slab and coverage, and the slab's size wasn't varied for this case."], "doubts": ["This is one patch of 1.5 nm² of one glass, whose sites differ from each other and from other patches'. It has strained small rings, and hollows about 5 Å deep."], "reacting_bonds": {"mechanism_searched": "The reacting Si atom gains F, and the O atom from which it parts gains H.", "site_and_mechanism": "directly", "bonds_to_form": ["Si79–F102", "O100–H103"], "bonds_to_break": ["F102–H103", "Si79–O100"]}, "outcome": "One saddle was found on the path.", "values": [{"quantity": "barrier", "definition": "The energy of the saddle less that of the adsorbed complex. The path itself starts 0.32 eV above the latter, and no barrier between those two was calculated.", "eV": {"r²SCAN+rVV10": 1.43, "CCSD(T) on a cluster": 1.6, "HSE06-D3(BJ)": 1.54, "rev-vdW-DF2": 1.42, "RPBE": 1.51, "ωB97M-V": 1.49}, "agreement": "The slab's 4 methods with dispersion span 0.12 eV, or 8% of r²SCAN+rVV10's value.", "zero_point_term_to_add_eV": {"r²SCAN+rVV10": -0.07}}, {"quantity": "saddle's energy from the gas", "definition": "The energy of the saddle less that of the reactants apart. It's negative where the saddle lies below the gas's level.", "eV": {"r²SCAN+rVV10": 0.67, "CCSD(T) on a cluster": 0.96, "HSE06-D3(BJ)": 0.82, "rev-vdW-DF2": 0.7, "RPBE": 1.06, "ωB97M-V": 0.82}, "agreement": "The slab's 4 methods with dispersion agree on the sign, and span 0.15 eV, or 22% of r²SCAN+rVV10's value. RPBE, without dispersion, has the same sign as r²SCAN+rVV10.", "zero_point_term_to_add_eV": {"r²SCAN+rVV10": 0.01}}, {"quantity": "reverse barrier", "definition": "The energy of the saddle less that of the path's end.", "eV": {"r²SCAN+rVV10": 1.28, "CCSD(T) on a cluster": 1.45, "HSE06-D3(BJ)": 1.22, "rev-vdW-DF2": 1.12, "RPBE": 1.05, "ωB97M-V": 1.35}, "agreement": "The slab's 4 methods with dispersion span 0.23 eV, or 18% of r²SCAN+rVV10's value.", "zero_point_term_to_add_eV": {"r²SCAN+rVV10": -0.08}}, {"quantity": "adsorption energy", "definition": "The energy of the adsorbed complex less that of the reactants apart. It's negative where the gas binds, before it reacts. Only places near the reacting sites were searched.", "eV": {"r²SCAN+rVV10": -0.76, "CCSD(T) on a cluster": -0.65, "HSE06-D3(BJ)": -0.72, "rev-vdW-DF2": -0.72, "RPBE": -0.44, "ωB97M-V": -0.66}, "agreement": "The slab's 4 methods with dispersion agree on the sign, and span 0.10 eV, or 13% of r²SCAN+rVV10's value. RPBE, without dispersion, has the same sign as r²SCAN+rVV10.", "zero_point_term_to_add_eV": {"r²SCAN+rVV10": 0.09}}, {"quantity": "reaction energy", "definition": "The energy of the products apart less that of the reactants apart. It's negative where the step releases energy. The surface after was relaxed from this path's end, and may not be in its lowest form.", "eV": {"r²SCAN+rVV10": -0.24, "CCSD(T) on a cluster": -0.19, "HSE06-D3(BJ)": -0.21, "rev-vdW-DF2": -0.22, "RPBE": -0.32, "ωB97M-V": -0.2}, "agreement": "The slab's 4 methods with dispersion agree on the sign, and span 0.04 eV, or 17% of r²SCAN+rVV10's value. RPBE, without dispersion, has the same sign as r²SCAN+rVV10.", "zero_point_term_to_add_eV": {"r²SCAN+rVV10": 0.0}}, {"quantity": "reaction energy to the lowest product found", "definition": "The same equation's energy, to the lowest product of a separate search over sites and conformers, which a learned potential proposed and DFT relaxed. No path to that product was calculated. This case's series take this value. Its route or site: directly. In it Si79 is bonded to F102, O70, O80 and O68; F102 is bonded to Si79.", "eV": {"r²SCAN+rVV10": -0.29, "CCSD(T) on a cluster": -0.26, "HSE06-D3(BJ)": -0.24, "rev-vdW-DF2": -0.25, "RPBE": -0.34, "ωB97M-V": -0.25}, "agreement": "The slab's 4 methods with dispersion agree on the sign, and span 0.05 eV, or 17% of r²SCAN+rVV10's value. RPBE, without dispersion, has the same sign as r²SCAN+rVV10."}, {"quantity": "reaction energy before anything leaves", "definition": "The energy of the path's end less that of the reactants apart.", "eV": {"r²SCAN+rVV10": -0.61, "CCSD(T) on a cluster": -0.5, "HSE06-D3(BJ)": -0.4, "rev-vdW-DF2": -0.42, "RPBE": 0.02, "ωB97M-V": -0.52}, "agreement": "The slab's 4 methods with dispersion agree on the sign, and span 0.21 eV, or 34% of r²SCAN+rVV10's value.", "zero_point_term_to_add_eV": {"r²SCAN+rVV10": 0.09}}, {"quantity": "desorption energy of what leaves", "definition": "The energy of the products apart less that of the path's end. It includes the surface's relaxation afterwards, and no barrier to it was searched for.", "eV": {"r²SCAN+rVV10": 0.37, "CCSD(T) on a cluster": 0.3, "HSE06-D3(BJ)": 0.19, "rev-vdW-DF2": 0.2, "RPBE": -0.33, "ωB97M-V": 0.33}, "agreement": "The slab's 4 methods with dispersion agree on the sign, and span 0.18 eV, or 49% of r²SCAN+rVV10's value. RPBE, without dispersion, has the opposite sign to r²SCAN+rVV10.", "zero_point_term_to_add_eV": {"r²SCAN+rVV10": -0.09}}], "rate_constants": {"about": "log₁₀ of rates in s⁻¹ over one saddle at one site, by harmonic transition-state theory. Each takes its method's energies, and r²SCAN+rVV10's quantum vibrations of the atoms that the zero-point terms cover, with those under 50 cm⁻¹ raised to that. The spread is that of the methods with dispersion. It isn't the whole error, since tunnelling, other paths, anharmonic motion and the other atoms' entropy are left out. None is given where a barrier is too low for the theory, or from a molecule that the method binds by under 3kT. They haven't been checked against measurements, and aren't rates of growth or etching.", "tables": [{"of": "From the gas over the saddle. It's for a free site and an ideal gas at 1 Torr, and holds while adsorbed molecules mostly desorb again. None is given where they would mostly fill the site.", "rates": [{"celsius": 250, "log10_per_second": {"r²SCAN+rVV10": -3.8, "CCSD(T) on a cluster": -6.5, "HSE06-D3(BJ)": -5.2, "rev-vdW-DF2": -4.1, "RPBE": -7.5, "ωB97M-V": -5.2}, "spread_in_decades": 2.7}, {"celsius": 600, "log10_per_second": {"r²SCAN+rVV10": -1.1, "CCSD(T) on a cluster": -2.8, "HSE06-D3(BJ)": -2.0, "rev-vdW-DF2": -1.3, "RPBE": -3.4, "ωB97M-V": -2.0}, "spread_in_decades": 1.7}]}, {"of": "From the adsorbed complex over the saddle. The molecule can desorb instead, so this doesn't rank gases by how readily they react.", "rates": [{"celsius": 25, "log10_per_second": {"r²SCAN+rVV10": -10.5, "CCSD(T) on a cluster": -13.5, "HSE06-D3(BJ)": -12.4, "rev-vdW-DF2": -10.4, "RPBE": -11.8, "ωB97M-V": -11.5}, "spread_in_decades": 3.1}, {"celsius": 250, "log10_per_second": {"r²SCAN+rVV10": -0.6, "CCSD(T) on a cluster": -2.3, "HSE06-D3(BJ)": -1.6, "rev-vdW-DF2": -0.5, "RPBE": -1.3, "ωB97M-V": -1.1}, "spread_in_decades": 1.8}, {"celsius": 600, "log10_per_second": {"r²SCAN+rVV10": 4.7, "CCSD(T) on a cluster": 3.7, "HSE06-D3(BJ)": 4.1, "rev-vdW-DF2": 4.8, "RPBE": 4.3, "ωB97M-V": 4.4}, "spread_in_decades": 1.1}]}, {"of": "Backwards from the path's end over the saddle. The molecule can desorb instead, so this doesn't rank gases by how readily they react.", "rates": [{"celsius": 25, "log10_per_second": {"r²SCAN+rVV10": -8.0, "CCSD(T) on a cluster": -10.9, "HSE06-D3(BJ)": -7.0, "rev-vdW-DF2": -5.4, "RPBE": null, "ωB97M-V": -9.2}, "spread_in_decades": 5.5}, {"celsius": 250, "log10_per_second": {"r²SCAN+rVV10": 0.6, "CCSD(T) on a cluster": -1.1, "HSE06-D3(BJ)": null, "rev-vdW-DF2": null, "RPBE": null, "ωB97M-V": -0.1}}, {"celsius": 600, "log10_per_second": {"r²SCAN+rVV10": 5.1, "CCSD(T) on a cluster": null, "HSE06-D3(BJ)": null, "rev-vdW-DF2": null, "RPBE": null, "ωB97M-V": 4.7}}]}]}, "notes": ["The search met a form of the surface 0.02 eV below the one that it began from, and energies count from the lower. A state that doesn't share that form may be too high by about as much."], "states": {"about": "All of these are r²SCAN+rVV10's, unless a key names another method. An atom's number is its place in the cell, and a bonded neighbour is any atom within about 1.3 times the sum of the covalent radii, which at a saddle can be a mere contact. Energies count from the surface before the step, with any arriving gas far away. An imaginary wavenumber is from DFT's curvature along a direction that the optimiser's model gave, so its size is a lower limit. Stiff vibrations are the harmonic ones above 1300 cm⁻¹, of the atoms around the reacting bonds alone. A slab's gap and edges are those of the whole thin slab at its k-points, surface states and underside included, so they aren't the material's own. Where a molecule has no bound empty level, its LUMO is a state of its box. The dipole is the whole cell's, and is positive where its positive end is on top.", "in_order": [{"state": "the surface before the step", "is": "a minimum", "lengths_Å": {"Si79–O100": 1.61}, "stiff_vibrations_per_cm": [3641], "bonded_neighbours_Å": {"Si79": "O100 1.61, O70 1.61, O80 1.64, O68 1.65", "O100": "H101 0.97, Si79 1.61"}, "bader_charges_e": {"Si79": 3.34, "O100": -1.47}, "gap_eV": {"r²SCAN+rVV10": 6.2, "HSE06-D3(BJ)": 7.32}, "band_edges_from_the_vacuum_eV": {"r²SCAN+rVV10": {"highest_filled": -7.93, "lowest_empty": -1.73}, "HSE06-D3(BJ)": {"highest_filled": -8.87, "lowest_empty": -1.55}}, "dipole_e_Å": -0.34}, {"state": "the arriving gas", "is": "a molecule of HF", "lengths_Å": {"F102–H103": 0.92}, "stiff_vibrations_per_cm": [4095], "bonded_neighbours_Å": {"F102": "H103 0.92", "H103": "F102 0.92"}, "bader_charges_e": {"F102": -0.72, "H103": 0.72}, "homo_lumo_gap_eV": {"r²SCAN+rVV10": 9.73, "HSE06-D3(BJ)": 10.74}}, {"state": "the adsorbed complex", "is": "a minimum off the path, the lowest that was found with the gas whole, which may lie at another site", "energy_eV": -0.76, "lengths_Å": {"F102–H103": 0.97, "H103–O100": 1.55, "F102–H93": 1.74}, "stiff_vibrations_per_cm": [3137, 3413], "bonded_neighbours_Å": {"H93": "O92 0.97", "O100": "H101 0.98, Si79 1.64", "F102": "H103 0.97", "H103": "F102 0.97"}, "bader_charges_e": {"H93": 0.66, "O100": -1.47, "F102": -0.78, "H103": 0.74, "sum over the atoms from the gas": -0.04}, "gap_eV": {"r²SCAN+rVV10": 6.37, "HSE06-D3(BJ)": 7.52}, "dipole_e_Å": -0.45}, {"state": "the path's start", "is": "a minimum", "energy_eV": -0.43, "lengths_Å": {"Si79–F102": 3.52, "O100–H103": 1.61, "F102–H103": 0.96, "Si79–O100": 1.65}}, {"state": "the saddle", "is": "a saddle", "energy_eV": 0.67, "lengths_Å": {"Si79–F102": 2.02, "O100–H103": 1.12, "F102–H103": 1.25, "Si79–O100": 1.77}, "angles_deg": {"H103–F102–Si79": 73, "O100–Si79–F102": 69, "F102–H103–O100": 130, "Si79–O100–H103": 87}, "imaginary_wavenumber_per_cm": 612, "stiff_vibrations_per_cm": [2107, 3763], "bonded_neighbours_Å": {"Si79": "O70 1.61, O80 1.63, O68 1.69, O100 1.77, F102 2.02", "O100": "H101 0.97, H103 1.12, Si79 1.77", "F102": "H103 1.25, Si79 2.02", "H103": "O100 1.12, F102 1.25"}, "bader_charges_e": {"Si79": 3.34, "O100": -1.37, "F102": -0.8, "H103": 0.68}, "gap_eV": {"r²SCAN+rVV10": 6.25, "HSE06-D3(BJ)": 7.4}, "dipole_e_Å": -0.51}, {"state": "the path's end", "is": "a minimum", "energy_eV": -0.61, "lengths_Å": {"Si79–F102": 1.58, "O100–H103": 0.96, "F102–H103": 2.37, "Si79–O100": 3.05}, "stiff_vibrations_per_cm": [1646, 3759, 3850], "bonded_neighbours_Å": {"Si79": "F102 1.58, O70 1.59, O80 1.64, O68 1.64", "O100": "H103 0.96, H101 0.96", "F102": "Si79 1.58", "H103": "O100 0.96"}, "bader_charges_e": {"Si79": 3.36, "O100": -1.17, "F102": -0.87, "H103": 0.59}, "gap_eV": {"r²SCAN+rVV10": 6.05, "HSE06-D3(BJ)": 7.21}, "dipole_e_Å": -0.39}, {"state": "the surface after the step", "is": "a minimum", "lengths_Å": {"Si79–F102": 1.57}, "bonded_neighbours_Å": {"Si79": "F102 1.57, O70 1.59, O80 1.64, O68 1.64", "F102": "Si79 1.57"}, "bader_charges_e": {"Si79": 3.36, "F102": -0.86}, "gap_eV": {"r²SCAN+rVV10": 6.31, "HSE06-D3(BJ)": 7.43}, "band_edges_from_the_vacuum_eV": {"r²SCAN+rVV10": {"highest_filled": -8.15, "lowest_empty": -1.84}, "HSE06-D3(BJ)": {"highest_filled": -9.08, "lowest_empty": -1.64}}, "dipole_e_Å": -0.44}, {"state": "the leaving gas", "is": "a molecule of H₂O", "lengths_Å": {"O100–H103": 0.96}, "stiff_vibrations_per_cm": [1641, 3811, 3913], "bonded_neighbours_Å": {"O100": "H103 0.96, H101 0.96", "H103": "O100 0.96"}, "bader_charges_e": {"O100": -1.14, "H103": 0.57}, "homo_lumo_gap_eV": {"r²SCAN+rVV10": 7.22, "HSE06-D3(BJ)": 7.97}}]}, "structures": {"about": "Positions in Å of the reacting groups and the atoms that hold them, with the vacuum along +z. The minima and saddles are r²SCAN+rVV10's. The slab is periodic in its plane, so two bonded atoms may be printed a cell apart.", "the path's start": "O68 11.70 6.13 13.34; O70 9.72 7.14 14.81; Si79 11.22 6.59 14.83; O80 12.19 7.77 15.42; O100 11.38 5.31 15.85; H101 11.40 4.43 15.47; F102 9.76 5.42 17.82; H103 10.49 5.34 17.20", "the saddle": "O68 11.73 6.20 13.35; O70 9.76 7.12 14.65; Si79 11.24 6.56 14.93; O80 12.28 7.70 15.46; O100 11.64 4.93 15.48; H101 11.43 4.14 14.97; F102 10.65 6.27 16.84; H103 11.13 5.19 16.44", "the path's end": "O68 11.72 6.10 13.42; O70 9.72 6.86 15.04; Si79 11.28 6.55 14.93; O80 12.13 7.87 15.39; O100 9.76 3.91 14.88; H101 10.55 3.48 14.55; F102 11.72 5.42 15.96; H103 9.88 3.92 15.83"}, "run_times": ["search for the step's paths with the learned potential PET-MAD and D3(BJ) (103 atoms): 2,994 s on 16 vCPUs (AMD EPYC).", "starts for a second search with the learned potential PET-MAD and D3(BJ) (103 atoms): 305 s on 8 vCPUs (Intel Xeon).", "searches for saddles and their ends with a learned potential, and not DFT (103 atoms): 17 s on one shared H100.", "single points on a second search's paths with the learned potential PET-MAD and D3(BJ) (103 atoms): 254 s on 4 vCPUs (AMD EPYC).", "r²SCAN+rVV10 relaxation, with the learned potential PET-MAD choosing the steps, 12 runs (100 to 103 atoms): 43 to 130 s each on 16 vCPUs (AMD EPYC, AMD EPYC 9755, Intel Xeon).", "r²SCAN+rVV10 single point, with a search for lower electronic states, 15 runs (100 to 103 atoms): 51 to 158 s each on 16 vCPUs (AMD EPYC, AMD EPYC 9755, Intel Xeon).", "r²SCAN+rVV10 relaxation of a molecule in the DFT code, with the learned potential PET-MAD choosing the steps, 2 runs (2 to 3 atoms): 11 to 52 s each on 8 vCPUs (AMD EPYC, Intel Xeon).", "r²SCAN+rVV10 single point of a molecule in the DFT code, with a search for lower electronic states, 2 runs (2 to 3 atoms): 17 to 32 s each on 8 vCPUs (AMD EPYC, AMD EPYC 9755).", "r²SCAN+rVV10 search for saddles and their ends in the DFT code, with the learned potential PET-MAD choosing the steps (103 atoms): 719 s on 16 vCPUs (AMD EPYC).", "search for the lowest product with the learned potential PET-MAD and D3(BJ) (103 atoms): 356 s on 16 vCPUs (AMD EPYC).", "first guesses at the step's saddles with the learned potential PET-MAD and D3(BJ) (103 atoms): 449 s on 16 vCPUs (AMD EPYC).", "relaxations with a learned potential, and not DFT (100 atoms): 14 s on one shared H100.", "checks of the proposed structures with the learned potential PET-MAD and D3(BJ) (103 atoms): 108 s on 8 vCPUs (Intel Xeon).", "rev-vdW-DF2 single point, with a search for lower electronic states, 2 runs (100 to 101 atoms): 38 to 103 s each on 16 vCPUs (Intel Xeon 6975P-C, Intel Xeon Platinum 8259CL).", "RPBE single point, with a search for lower electronic states, 2 runs (100 to 101 atoms): 23 to 39 s each on 16 vCPUs (AMD EPYC, AMD EPYC 9755).", "HSE06-D3(BJ) single point, with a search for lower electronic states (100 atoms): 275 s on 16 vCPUs (AMD EPYC 9755).", "ωB97M-V single point, with a search for lower electronic states (100 atoms): 425 s on 16 vCPUs (AMD EPYC).", "rev-vdW-DF2 single point of a molecule in the DFT code, with a search for lower electronic states, 2 runs (2 to 3 atoms): 9 to 16 s each on 8 vCPUs (AMD EPYC, AMD EPYC 9755).", "RPBE single point of a molecule in the DFT code, with a search for lower electronic states, 2 runs (2 to 3 atoms): 6 to 21 s each on 8 vCPUs (AMD EPYC, Intel Xeon).", "HSE06-D3(BJ) single point of a molecule in the DFT code, with a search for lower electronic states, 2 runs (2 to 3 atoms): 12 to 15 s each on 8 vCPUs (AMD EPYC, AMD EPYC 9755).", "ωB97M-V single point of a molecule in the DFT code, with a search for lower electronic states, 2 runs (2 to 3 atoms): 30 to 57 s each on 8 vCPUs (AMD EPYC, AMD EPYC 9755).", "HSE06-D3(BJ) single point, with a search for lower electronic states (101 atoms): 12 s on one H100.", "ωB97M-V single point, with a search for lower electronic states (101 atoms): 25 s on one H100.", "rev-vdW-DF2 single points on 4 structures in the DFT code, with a search for lower electronic states (103 atoms): 237 s on 16 vCPUs (AMD EPYC 9755).", "RPBE single points on 4 structures in the DFT code, with a search for lower electronic states (103 atoms): 137 s on 16 vCPUs (AMD EPYC 9755).", "HSE06-D3(BJ) single points on 4 structures in the DFT code, with a search for lower electronic states (103 atoms): 55 s on one H100.", "ωB97M-V single points on 4 structures in the DFT code, with a search for lower electronic states (103 atoms): 91 s on one H100.", "r²SCAN+rVV10 force constants by finite differences in the DFT code, 5 runs (100 to 103 atoms): 268 to 827 s each on 16 vCPUs (AMD EPYC, AMD EPYC 9755, Intel Xeon).", "r²SCAN+rVV10 force constants by finite differences in the DFT code, 2 runs (2 to 3 atoms): 25 to 59 s each on 8 vCPUs (AMD EPYC, AMD EPYC 9755).", "single points of a molecule or a capped cluster in HSE06-D3(BJ), ωB97M-V, r²SCAN+rVV10, in a triple-zeta basis, in the DFT code, 8 runs (2 to 11 atoms): 3 to 22 s each on 8 vCPUs (AMD EPYC, AMD EPYC 9755, Intel Xeon).", "CCSD(T) of a molecule or a capped cluster in a triple-zeta basis, with MP2 in a quadruple-zeta one, in the DFT code, 5 runs (2 to 9 atoms): 4 to 47 s each on 8 vCPUs (AMD EPYC, AMD EPYC 9755, Intel Xeon).", "CCSD(T) of a molecule or a capped cluster in a triple-zeta basis, with MP2 in a quadruple-zeta one, in the DFT code, 3 runs (11 atoms): 20 to 69 s each on 16 vCPUs (AMD EPYC 9755, Intel Xeon)."]}